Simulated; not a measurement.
{"formula": "CuInSe2", "space_group": "I-42d", "property": "the electronic and static permittivities, Born charges and optical vibrations at Γ", "method": {"name": "the dielectric response, starting from the crystal as relaxed in r²SCANh", "program": "our DFT code", "as_run": ["Our DFT code calculated the response to a field and the vibrations at Γ by perturbation theory in r²SCANh, for the relaxed crystal. The force constants come from a coarser k-mesh than usual, on which soft polar vibrations come out too soft."], "in_general": "Perturbation theory gives the electronic permittivity and, except in most magnets, the Born charges. Where it can't take the ground state's functional, another stands in. Harmonic vibrations give the ions' part. Against measurements, r²SCAN's electronic permittivity was typically 5% off (HSE06's 2%), at worst 31% high or 66% low, and the top frequency 3%. Across 120 crystals, r²SCAN's static permittivity was typically 4% off below 20, and 21% above. Our DFT code gives the electrons' response and force constants. A repeat uses VASP. Our own scripts take slopes where runs give only forces or Berry phases, impose symmetry and sum rules, find the modes, and apply Gonze and Lee's formulas."}, "caution": "Some of these results are doubtful; see the notes after them.", "structure": {"cell": {"a": 5.795, "c": 11.662}, "sites": [["Cu", "4a", 0, 0, 0], ["In", "4b", 0, 0, 0.5], ["Se", "8d", 0.2236, 0.25, 0.125]], "relaxed_in": "r²SCANh", "starting_structure": "a measured one from the Crystallography Open Database"}, "values": {"electronic_permittivity": null, "static_permittivity": null, "refractive_index": null, "birefringence": null, "lowest_optical_vibration_at_Γ_in_cm⁻¹": null, "highest_vibration_at_Γ_without_the_longitudinal_shift_in_cm⁻¹": null, "highest_vibration_at_Γ_with_the_longitudinal_shift_in_cm⁻¹": null}, "notes_on_the_results": {"notes": ["Our DFT code calculated the response to a field and the vibrations at Γ by perturbation theory in r²SCANh, for the relaxed crystal. The force constants come from a coarser k-mesh than usual, on which soft polar vibrations come out too soft.", "This tool's values are printed only as calculated, and are too unsure to count as results. The response to a field didn't converge with the k-points of our usual mesh, and no finer one was run.", "Electronic permittivity ε∞, with the ions held: 8.42 in the plane of a and b and 8.18 along c, with a mean of 8.34. Well below the gap and above the vibrations, the mean gives a refractive index of 2.888, and the birefringence is 0.042, with the lower index for a field along c.", "Born charges in e, as means over directions: Cu +1.07, In +2.85, Se −1.96 (principal values −2.70, −1.71 and −1.47).", "Static permittivity, with the ions free and the cell held: 10.9 in the plane of a and b and 11.5 along c, with a mean of 11.1. Of the 2.81 that the ions add to the mean, 0.86 comes from the vibration at 204 cm⁻¹ (kinetic energy 57% Se and 40% In), 0.71 from that at 174 cm⁻¹ (52% Se and 38% Cu) and 0.68 from that at 175 cm⁻¹ (61% Se and 33% Cu). The lowest vibration that adds 0.1 or more is at 66 cm⁻¹ (40% Cu, 33% In and 27% Se), and adds 0.11. The polar vibrations' mean frequency, weighted by what each adds and taken over inverse squares, is 165 cm⁻¹.", "Optical vibrations at Γ, without the longitudinal shift, in cm⁻¹: 57* (×2), 66*, 74* (×2), 79, 133* (×2), 150, 170, 174*, 175, 175* (×2), 191, 204* (×2), 210* (×2), 212*, 215. Those marked * are infrared-active. The lowest one's kinetic energy is 47% Cu, 32% Se and 21% In, and the highest one's 67% Se and 31% In. With the field that a long polar wave brings, the highest frequency in any direction is 229 cm⁻¹."], "on_the_method": {"caveats": ["This tool's values are printed only as calculated, and are too unsure to count as results."]}}, "run_times": {"this_calculation": ["Our DFT code, r²SCANh DFPT Γ-point phonons with their ground state (8 atoms, 32 k-points): 14 min on 16 vCPUs (Intel Xeon).", "Our DFT code, r²SCANh single point (8 atoms, 75 k-points): 35 s on 16 vCPUs (Intel Xeon).", "Our DFT code, r²SCANh DFPT permittivity and Born charges with their ground state (8 atoms, 75 k-points): 7.1 min on 32 vCPUs (Intel Xeon).", "Together these used 7.6 vCPU-hours."]}}